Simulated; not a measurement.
{"formula": "LuNiSi3", "space_group": "Cmmm", "property": "the elastic constants, and the bulk, shear and Young's moduli, in a hybrid", "method": {"name": "small strains in a hybrid, starting from the crystal as relaxed in B3LYP", "program": "dft", "run_in": "B3LYP", "as_run": ["The DFT code strained the relaxed crystal in B3LYP. Its stresses are corrected for a coarse k-mesh by runs of r²SCAN. r²SCAN has next to no gap there, so a second coarse mesh checks that correction. With unscreened exchange a metal's shear constants may be further off."], "in_general": "The crystal is strained slightly along each independent direction, in the hybrid that relaxed it and its own magnetic order. Each cell's atoms are relaxed on a coarse k-mesh, and r²SCAN's change of stress on a fine one corrects for that, except in a magnetic or correlated insulator, or where a strain nearly closes r²SCAN's gap. The moduli are Hill's means at 0 K. The DFT code relaxes the crystal and each strained cell's atoms, and gives the stresses. Our own scripts combine them and fit the constants.", "caveats": ["Those differ slightly, which adds to the error of any difference between the runs, and can by itself fail a check."]}, "caution": "Some of these results are doubtful; see the notes after them.", "values": {"bulk_modulus_in_GPa": 121, "shear_modulus_in_GPa": 80, "Young's_modulus_in_GPa": 196}, "structure": {"cell": {"a": 3.928, "b": 20.872, "c": 3.952}, "sites": [["Lu", "4i", 0, 0.1692, 0], ["Ni", "4j", 0, 0.3899, 0.5], ["Si", "4i", 0, 0.4435, 0], ["Si", "4j", 0, 0.0566, 0.5], ["Si", "4j", 0, 0.2821, 0.5]], "relaxed_in": "B3LYP", "starting_structure": "a calculated one, made by putting other elements into a structure from the Materials Project or the Crystallography Open Database and relaxing it with the learned potential PET-OMat"}, "notes_on_the_results": {"notes": ["The DFT code strained the relaxed crystal in B3LYP. Its stresses are corrected for a coarse k-mesh by runs of r²SCAN. r²SCAN has next to no gap there, so a second coarse mesh checks that correction. With unscreened exchange a metal's shear constants may be further off.", "Elastic constants in GPa (atoms relaxed under strains of about 2%, x along a and y in the plane of a and b): C₁₁ = 233, C₁₂ = 72.0, C₁₃ = 50.7, C₂₂ = 297, C₂₃ = 56.7, C₃₃ = 212, C₄₄ = 63.7, C₅₅ = 65.7, C₆₆ = 89.6.", "A polycrystal, by Hill's mean: bulk modulus 121 GPa, shear modulus 79.8 GPa, Young's modulus 196 GPa, Poisson's ratio 0.23.", "A strain moves atoms by up to 0.15 Å, so a constant may depend on the strain's size.", "With 216 k-points on the coarse mesh in place of 100, the bulk and shear moduli are 121 and 79.5 GPa, and single strains' stiffnesses move by up to 7%.", "Held at B3LYP's lattice and not its own, and with its atoms relaxed, r²SCAN gives a bulk modulus of 114 GPa and a shear modulus of 83.6 GPa."], "on_the_method": {"caveats": ["With 216 k-points on the coarse mesh in place of 100, the bulk and shear moduli are 121 and 79.5 GPa, and single strains' stiffnesses move by up to 7%."]}}, "run_times": {"this_calculation": ["r²SCAN relaxation in a fixed cell for the elastic constants, 7 runs (10 atoms, 15×15×15 k-mesh): from 1.9 min (5 steps) to 11 min (10 steps) on 16 vCPUs, summing to 38 min.", "B3LYP relaxation in a fixed cell for the elastic constants, 6 runs (10 atoms, 100 k-points): from 4.8 min (4 steps) to 16 min (9 steps) on 16 vCPUs, summing to 56 min.", "r²SCAN single point for the elastic constants, 12 runs (10 atoms): from 11 s (100 k-points) to 25 s (216 k-points) on 4 vCPUs (Intel Xeon), summing to 3.7 min.", "r²SCAN single point for the elastic constants, 6 runs (10 atoms, 15×15×15 k-mesh): 35 to 69 s each on 16 vCPUs, summing to 5.1 min.", "B3LYP single point for the elastic constants, 6 runs (10 atoms, 216 k-points): 2.9 to 4.7 min each on 16 vCPUs, summing to 23 min.", "Together these used 33 vCPU-hours."]}}